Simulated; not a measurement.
{"formula": "Tb3SiBr3", "space_group": "I4_132", "property": "electron–phonon coupling and superconductivity", "method": {"name": "Harmonic phonons and their coupling to the electrons by linear response in r²SCAN, without spin–orbit coupling, and then the isotropic Eliashberg equations, with an assumed μ* of 0.13, the conventional value (arXiv:cond-mat/9604124), which we take at the phonons' root mean square energy", "program": "our DFT code", "known_error": "In our tests on 39 superconductors it gave 0.3 to 5.5 times the measured transition temperature, and typically 1.3 times, on 20 its λ was typically 1.5 times the value inferred from experiment, and a few metals that hardly superconduct, or don't, got transitions of up to 12 K, but no crystal in those tests has 4f moments."}, "notes": ["The mesh of phonons stands for a supercell 12 Å wide. The electrons' smearing of 0.4 eV, with which the phonons were calculated, can hide a weak charge-density wave. For the sums over the Fermi surface, the phonons and their coupling were interpolated onto a much denser mesh.", "The 4f moments of Tb, which would break the pairs and could remove any transition, are left out.", "A transition temperature of zero means that none was found down to 0.1 K.", "The remaining notes are on the crystal's structure and ground state.", "Tb is calculated as trivalent, with its 4f electrons held in the core, so their moment and levels are left out. Its PAW file is pslibrary's, regenerated with an added f projector that was set by agreement with VASP."], "caution": "Some of these results are doubtful; see the notes after them.", "values": {"electron_phonon_coupling_lambda": 0.26, "lambda_by_the_element_that_moves": {"Tb": 0.14, "Si": 0.02, "Br": 0.1}, "three_lowest_branches_share_of_lambda_percent": 4, "most_strongly_coupled_share_of_the_zone_that_gives_half_of_lambda_percent": 45, "superconducting_temperature_without_4f_moments_K": 0.0, "superconducting_temperature_at_other_mu_star_without_4f_moments_K": {"0.10": 0, "0.16": 0}, "superconducting_temperature_anisotropic_without_4f_moments_K": 0.0, "sommerfeld_coefficient_with_phonon_enhancement_mJ_per_K2_per_mol_of_formula_units": 6.9, "states_of_both_spins_at_fermi_level_per_eV_per_atom": 0.33, "plasma_energy_eV": 1.9, "root_mean_square_fermi_speed_1e6_m_per_s": 0.35, "coupling_weighted_logarithmic_mean_phonon_energy_meV": 11, "coupling_weighted_root_mean_square_phonon_energy_meV": 16, "lambda_times_mean_square_phonon_energy_meV2": 67, "phonon_energy_below_which_half_of_lambda_lies_meV": 10, "highest_phonon_energy_meV": 44}, "structure": {"cell": {"a": 11.494}, "sites": [["Tb", "24g", 0.125, 0.1142, 0.3642], ["Si", "8a", 0.125, 0.125, 0.125], ["Br", "24h", 0.125, 0.3827, 0.8673]], "relaxed_in": "r²SCAN+rVV10", "starting_structure": "a measured one from the Crystallography Open Database"}, "ground_state": {"method": "r²SCAN+rVV10", "program": "our DFT code", "energy_above_hull_meV_per_atom": 0, "magnetic_order_without_4f_moments": "none"}, "notes_on_the_results": {"notes": ["The values aren't for the structure given, but for the one to which it relaxes again in r²SCAN without dispersion forces, where its volume is 2.4% larger.", "The density of states is averaged over much less than 0.1 eV, and a mean over that range differs from it.", "With an eighth of the points on the mesh for the Fermi surface, λ comes out 5% higher. The density of states on the mesh for the Fermi surface is 3% below the converged one, so λ is probably about as much too low. The figure that is given for the states at the Fermi level is the converged one, and not the mesh's. The phonons' own mesh wasn't refined. At q = (0.5, 0.5, 0) in the reciprocal axes of the cell that is given, where a distortion would double the primitive cell, the phonons are merely interpolated, so an instability there could be missed."]}, "run_times": {"this_property": ["Our DFT code, r²SCAN single point (28 atoms, 3×3×3 k-mesh): 37 s on 4 vCPUs (AMD EPYC).", "Our DFT code, r²SCAN single point (28 atoms, 5×5×5 k-mesh): 21 s on 16 vCPUs (Intel Xeon).", "Our DFT code, r²SCAN relaxation (28 atoms, 4×4×4 k-mesh, 5 steps): 21 s on 16 vCPUs (Intel Xeon).", "Our DFT code, r²SCAN DFPT electron–phonon coupling with its ground state, Boltzmann resistivity and Eliashberg equations (28 atoms, 54 k-points, 2-point q-mesh, 1,024-point fine k- and q-mesh): 4.5 h on 60 vCPUs (Intel Xeon).", "Together these used 269 vCPU-hours."]}}